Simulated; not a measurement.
{"formula": "CuFe5(PO4)6", "space_group": "R3", "property": "magnetic ground state among collinear orders", "method": {"name": "r²SCAN+U (U = 2.5 eV on Fe)", "program": "dft", "known_error": "On oxides and halides with a U in our tests, it told rightly whether a magnet has a net moment or is an antiferromagnet in 158 of 184, missed measured ordered moments by 0.3 μB on average, and gave an order to 10 of 11 that really have none. Its competing phases and elements may have used any of our builds. Put on one zero, their energies agreed within 0.13 meV per atom in nine of ten, but about one magnetic run in fifty ended in another state."}, "notes": ["The moments are spins alone, and a site's is that within a sphere whose radius is about 0.4 of its atom's shortest bond.", "A label such as Fe1 counts that element's sites, in the structure's order.", "r²SCAN binds monovalent Cu in oxides too weakly against divalent Cu and the metal, by about 0.1 eV for each Cu atom in our test against measurement. So it makes Cu₂O unstable against CuO and Cu, though the real one is stable."], "caution": "Some of these results are doubtful; see the notes after them.", "values": {"magnetic_order": "ferrimagnetic", "kind_of_order_is_decided_in_this_method": true, "net_moment_μB_per_formula_unit": 3.0, "magnetisation_T": 0.082, "site_moments_μB": {"Cu": -1.07, "Fe1": 4.11, "Fe2": -3.97, "Fe3": 3.96, "Fe4": -4.11, "Fe5": 3.96, "O2": -0.09, "O4": 0.06, "O5": -0.08, "O6": 0.08}, "list_of_orders": [{"order": "the ground state's order (spins opposed in all of the Cu–Fe1 pairs at 2.89 Å, all of the Fe1–Fe2 pairs at 2.93 Å and all of the Fe3–Fe4 pairs at 2.93 Å)", "energy_meV_per_magnetic_atom": -30}, {"order": "spins opposed in none of the Cu–Fe1 pairs at 2.89 Å, none of the Fe1–Fe2 pairs at 2.93 Å and all of the Fe3–Fe4 pairs at 2.93 Å", "energy_meV_per_magnetic_atom": -29}, {"order": "spins opposed in none of the Cu–Fe1 pairs at 2.89 Å, all of the Fe1–Fe2 pairs at 2.93 Å and all of the Fe3–Fe4 pairs at 2.93 Å", "energy_meV_per_magnetic_atom": -27}, {"order": "Cu opposed to Fe (spins opposed in all of the Cu–Fe1 pairs at 2.89 Å, none of the Fe1–Fe2 pairs at 2.93 Å and none of the Fe3–Fe4 pairs at 2.93 Å)", "energy_meV_per_magnetic_atom": -16.4}, {"order": "parallel spins", "energy_meV_per_magnetic_atom": 0}]}, "structure": {"cell": {"a": 8.55, "c": 20.086}, "sites": [["Cu", "3a", 0, 0, 0.0022], ["Fe", "3a", 0, 0, 0.1465], ["Fe", "3a", 0, 0, 0.2923], ["Fe", "3a", 0, 0, 0.4999], ["Fe", "3a", 0, 0, 0.6463], ["Fe", "3a", 0, 0, 0.7932], ["P", "9b", -0.0008, 0.7006, 0.3956], ["P", "9b", 0.038, 0.3702, 0.5645], ["O", "9b", 0.0056, 0.1748, 0.5747], ["O", "9b", 0.0046, 0.2038, 0.9614], ["O", "9b", 0.0119, 0.8355, 0.0742], ["O", "9b", 0.0092, 0.8051, 0.4578], ["O", "9b", 0.1389, 0.6776, 0.0002], ["O", "9b", 0.1453, 0.4613, 0.5027], ["O", "9b", 0.1651, 0.6745, 0.385], ["O", "9b", 0.1683, 0.4855, 0.885]], "relaxed_in": "r²SCAN+U (U = 2.5 eV on Fe)", "starting_structure": "a calculated one from the Alexandria database"}, "ground_state": {"method": "r²SCAN+U", "program": "dft", "energy_above_hull_meV_per_atom": 58}, "notes_on_the_results": {"notes": ["By their coarse meshes of k-points, the list's energies can be several meV off.", "Spins are opposed in all of the Cu–Fe1 pairs at 2.90 Å and in all of the Fe1–Fe2 pairs at 2.93 Å.", "This is the lowest state found from 83 collinear starts. The list's distances and energies, per Cu or Fe atom, are from rougher runs with fewer k-points, on the structure relaxed from parallel spins. With the two compared states relaxed and with the full k-points, this state lies 31 meV per Cu or Fe atom below parallel spins. The list leaves out further states, from −27 up.", "The crystal has moments on Cu, which has no U, and in our tests on such compounds the gap in r²SCAN+U was typically a third of HSE06's."]}}